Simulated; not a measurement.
{"formula": "CoGaSn", "space_group": "C2/m", "property": "orbital make-up of the electronic states", "method": {"name": "r²SCAN, with Löwdin's projections of the states", "program": "our DFT code", "known_error": "In our tests on 61 crystals, our DFT code and VASP agreed within 0.05 eV on a centre and 1 point on a share nine times in ten, but another choice of orbitals often changes a share by 10 to 60% of itself, and typically moves a centre by 0.1 eV, or by 0.3 for an early metal's d and 0.7 for a metal's p."}, "notes": ["Our DFT code projects the states on free atoms' orbitals, made orthogonal by Löwdin's method, and our own script averages over energy, so counts and shares are approximate.", "A shell's centre is the mean energy of the middle 80% of its filled states, over all its element's atoms, and its marks are the means around their 10% and 90% points. Its count includes its share of the bonds, so a formally empty shell has one too.", "Energies are from the Fermi level, and states are counted down to −12 eV, or −17 for Ga 4s, Ga 4p, Sn 5s and Sn 5p. A shell may have gaps between its marks, so its centre is a mean and needn't be a level. Weight in a distant band can pull a mark far out, and the centre too.", "Densities of states are of both spins, and are converged to about 5%, except beside narrow peaks and in dips. Those at the Fermi level are averaged over about 0.1 eV, so beside a steep edge they take in its tail.", "The rest of the states lies in shells that aren't named, such as most elements' outer s, or in no orbital, as between the atoms. Most metals' empty p shells aren't projected on, so their neighbours' counts and shares take in part of that weight.", "These states are calculated without spin–orbit coupling, which would split Sn 5p.", "The remaining notes are on the crystal's structure and ground state.", "r²SCAN puts the magnetic metals Cr, Fe and Co too low in energy beside many of their compounds, so one that has been made can seem unstable, most of all where that element is among its competing phases. r²SCAN puts grey tin, the reference for Sn, about 0.1 eV per atom too far below white tin, the metal (against the real difference in Mehl et al., arXiv:2010.07168). So a metal's formation energy can be about 0.1 eV too high for each Sn atom, as our fit to measured intermetallics also finds, with a wide scatter. That changes its energy above the hull only where elemental Sn is a competing phase.", "r²SCAN can give a metal moments that are too large, or that the real one lacks, and can choose the wrong order."], "structure": {"cell": {"a": 9.15, "b": 3.324, "c": 7.317, "beta": 118.85}, "sites": [["Co", "4i", 0.1512, 0, 0.1923], ["Ga", "4i", 0.1607, 0, 0.551], ["Sn", "4i", 0.4131, 0, 0.1387]], "relaxed_in": "r²SCAN", "starting_structure": "a calculated one from the Alexandria database"}, "values": {"filled_shells": {"Co 3d": {"electrons_per_atom": 8.0, "centre_eV": -1.95, "lower_mark_eV": -3.6, "upper_mark_eV": -0.8}, "Ga 4s": {"electrons_per_atom": 1.2, "centre_eV": -6.25, "lower_mark_eV": -10.1, "upper_mark_eV": -2.3}, "Ga 4p": {"electrons_per_atom": 2.1, "centre_eV": -3.98, "lower_mark_eV": -9.3, "upper_mark_eV": -0.8}, "Sn 5s": {"electrons_per_atom": 1.4, "centre_eV": -7.37, "lower_mark_eV": -10.8, "upper_mark_eV": -2.3}, "Sn 5p": {"electrons_per_atom": 2.5, "centre_eV": -4.05, "lower_mark_eV": -8.8, "upper_mark_eV": -1.2}}, "states_at_the_fermi_level_per_eV_per_atom": 0.35, "mean_states_per_eV_per_atom_in_ranges_from_the_fermi_level": {"−1.5 to 0 eV": 0.75, "−0.3 to 0 eV": 0.41, "0 to 0.3 eV": 0.33, "0 to 1.5 eV": 0.44}, "shares_at_the_fermi_level_percent": {"Co 3d": 50, "Ga 4p": 20, "Sn 5p": 15, "Sn 5s": 6, "Ga 4s": 4, "the rest": 5}, "states_at_the_fermi_level_per_eV_per_atom_of_its_element": {"Co 3d": 0.53, "Ga 4s": 0.039, "Ga 4p": 0.21, "Sn 5s": 0.063, "Sn 5p": 0.16}}, "ground_state": {"method": "r²SCAN", "program": "our DFT code", "energy_above_hull_meV_per_atom": 159, "magnetic_order": "antiferromagnetic"}, "notes_on_the_results": {"notes": ["Within 1.5 eV of the Fermi level the density of states, per eV and atom and averaged over about 0.1 eV, is highest (1.35) at −1.20 eV. Within 1.5 eV of the Fermi level it is lowest (0.31) at +0.15 eV."]}, "run_times": {"this_property": ["Our DFT code, r²SCAN single point with density of states (12 atoms, 363 k-points, 2,205-point k-mesh for the density of states, spin-polarised): 2.2 min on 16 vCPUs (AMD EPYC)."]}}